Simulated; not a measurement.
{"material": "amorphous SiO₂/largely crystalline HfO₂ with an oxide layer of 75% Sn and 25% Ag", "family": "dipole layers between amorphous silica and largely crystalline hafnia", "design": {"dopant": "Sn", "codopant": "Ag", "share": 25}, "added_cations_1e14_per_cm2": {"Ag": 1.81, "Sn": 5.44}, "method": "Learned potentials made this structure. NEP89 quenched the two films, and PET-MAD relaxed them, and then, with every mass set to 25 u, melted the middle of the stack at 5000 K, held it at 3200 K for 4.5 ps, cooled it to 1400 K in 9 ps and then to 100 K, and relaxed it. r²SCAN at 500 eV (PAW, Γ point, dipole correction) then relaxed it for up to 12 steps, towards 0.12 eV/Å. Atoms tagged 0 stayed where the potentials put them, and those tagged 2 moved as one body. The undoped stacks' and crystalline oxides' values were calculated beforehand in the DFT code, with the same PAW files. A threshold shift is the vacuum step of a blank, which is the same stack with a layer of HfO₂, less this stack's.", "check_against_measurements": "This method missed its check: for six elements, differences between mean shifts were 0.32 V off, where 0.25 was allowed and predicting no change gives 0.44. That supports a large change's direction, and not its size. The other quantities are unchecked. No measured shift was compared for Ag. No measured shift was compared for Sn.", "limits": "There is no silicon channel, gate metal or fixed charge, and the layer was put at the interface by hand. The potentials have no explicit long-range electrostatics. PET-MAD's energies favour large dipoles more than r²SCAN's do, so it probably exaggerates differences between layers. The slab's free faces can set its gap. The melt's height is fixed by an assumed volume for each oxide, which the added thickness mostly repeats.", "note": "This is one small glass. Its step scatters from glass to glass by 0.6 to 1.2 V, depending on the layer, so only the mean of many is a prediction. A state's shares are as the DFT code divides it among the atoms, and another division would give other shares.", "zero_of_the_shifts": "The blank only adds HfO₂ to HfO₂, which should shift nothing, yet its vacuum step lies 0.26 ± 0.05 V from that of the stack with no layer, for an unknown cause. So the zero of these shifts is unsure by about that much, and those from the blank were mostly more negative than the measured ones. This layer's mean shift is negative from the blank and positive from the stack with no layer, so the calculation doesn't show which way it moves a threshold.", "threshold_shift_of_all_cells_V": {"mean": -0.268, "standard_error": 0.071, "cells": 116, "mean_from_the_stack_with_no_layer": 0.018}, "r2SCAN": {"vacuum_step_hafnia_less_silica_eV": -1.803, "slab_gap_eV": 2.473, "highest_filled_state_shares": {"O": 0.34, "Si": 0.01, "Hf": 0.01, "Sn": 0.01, "Ag": 0.63}, "lowest_empty_state_shares": {"O": 0.54, "Si": 0.03, "Hf": 0.06, "Sn": 0.31, "Ag": 0.07}, "threshold_shift_V": -0.583, "largest_force_left_eV_per_angstrom": 0.096, "dopants": {"Ag": {"effective_coordination_number": 2.82, "oxygen_bond_angstrom": 2.271, "share_of_its_oxygens_on_Si": 0.67, "share_of_its_oxygens_on_Hf": 0.33}, "Sn": {"effective_coordination_number": 4.92, "oxygen_bond_angstrom": 2.025, "share_of_its_oxygens_on_Si": 0.35, "share_of_its_oxygens_on_Hf": 0.65}}, "Si_O_Si_bridges": 42, "oxygens_on_one_Si": 12, "O_O_bonds": 0}, "structure_from_the_learned_potentials": {"cell_angstrom": [10.5, 10.5, 29.0], "elements": "O Si Si Si O O O Si O O O Si Si O Si O Si Si Si O Si O O Si O O O Si Si O O O O O Si O O Si O O Si O O O O Si O O Si O O O O Si O Si O O O Si Si O O Si O O O O O O O O Hf O O Hf O O O O Hf O O Hf Hf O Hf O O O Hf O Hf O O O O O Hf O Hf O O O Hf O O Hf O O Hf Hf O O Hf O O O O Hf Hf O O O O Hf O Hf O O Hf O O O Hf O O O Hf O Hf O O Hf O O O O O O O Sn O O Sn Sn O Ag Sn O O Sn Ag Sn O", "tags": "111000111110010001101110010110011100010110000011001010110000011100100001212122111212211222111112212121112212111121222211221111222212112222221121111111111111111111111", "positions_angstrom": [[3.032, 5.542, 11.964], [3.284, 3.991, 11.436], [6.359, 7.412, 9.209], [1.159, 3.825, 6.03], [6.919, 7.622, 6.045], [6.469, 1.469, 6.267], [10.366, 3.975, 9.902], [8.11, 3.204, 12.07], [1.964, 1.905, 14.851], [8.04, 10.074, 10.885], [5.441, 8.494, 9.953], [8.874, 3.632, 6.355], [10.361, 4.846, 8.53], [2.476, 8.109, 12.277], [3.841, 4.795, 5.833], [1.033, 4.197, 7.616], [7.846, 0.888, 6.944], [7.341, 0.811, 10.1], [4.715, 9.927, 9.936], [4.77, 3.497, 5.434], [10.368, 9.658, 15.177], [0.021, 1.265, 10.368], [3.98, 10.039, 11.361], [8.081, 8.376, 6.929], [1.217, 0.791, 8.266], [8.346, 7.373, 12.237], [1.856, 8.238, 7.447], [2.805, 6.736, 13.051], [0.592, 10.466, 9.489], [8.982, 2.022, 6.648], [10.392, 9.069, 8.899], [4.441, 3.353, 12.366], [6.176, 5.981, 12.949], [9.694, 0.568, 15.571], [2.26, 1.358, 7.164], [3.602, 4.779, 7.432], [3.718, 9.927, 8.657], [0.308, 2.784, 10.939], [2.317, 4.683, 5.241], [7.652, 2.243, 10.837], [2.4, 0.433, 14.353], [7.567, 8.204, 8.488], [1.594, 2.268, 6.015], [10.159, 4.002, 5.403], [4.715, 6.122, 5.512], [6.066, 3.047, 6.317], [8.184, 4.778, 11.664], [5.728, 0.669, 9.964], [0.318, 7.854, 7.923], [0.245, 6.421, 8.696], [1.604, 9.709, 10.481], [8.157, 9.908, 6.388], [1.838, 3.156, 11.417], [4.162, 3.597, 8.375], [9.765, 2.897, 12.252], [7.355, 6.153, 11.818], [7.372, 3.883, 5.793], [3.384, 2.216, 7.976], [7.768, 0.681, 8.53], [3.17, 9.232, 7.28], [5.41, 7.195, 6.522], [3.871, 3.992, 9.91], [6.775, 6.367, 10.333], [2.488, 9.64, 11.779], [5.585, 6.609, 8.036], [2.811, 0.039, 6.387], [6.851, 1.247, 16.28], [9.612, 7.793, 6.802], [8.996, 4.578, 7.678], [4.389, 8.449, 6.59], [5.712, 3.369, 7.889], [3.976, 7.026, 14.206], [4.165, 10.277, 23.33], [9.265, 8.758, 19.152], [5.638, 10.278, 21.945], [2.541, 10.293, 19.535], [2.873, 8.535, 23.703], [8.158, 6.776, 21.751], [3.995, 0.167, 14.47], [6.929, 8.403, 20.057], [2.862, 3.12, 16.146], [8.161, 3.277, 21.752], [1.583, 8.381, 20.104], [4.166, 3.278, 23.333], [6.75, 5.03, 22.237], [3.933, 8.797, 19.13], [2.939, 6.855, 19.571], [5.633, 6.779, 21.943], [0.066, 1.527, 23.753], [0.066, 8.529, 23.756], [5.918, 0.009, 14.93], [7.249, 5.081, 20.04], [8.079, 3.254, 19.641], [6.906, 1.584, 20.155], [2.082, 5.022, 19.96], [2.912, 10.279, 21.745], [5.313, 8.526, 23.758], [1.323, 10.04, 18.051], [9.418, 3.277, 23.334], [9.787, 9.231, 13.699], [1.499, 5.032, 22.231], [5.817, 8.952, 16.256], [10.033, 6.392, 18.403], [2.071, 7.087, 17.657], [1.503, 1.53, 22.23], [0.382, 6.781, 21.94], [7.078, 6.759, 17.939], [6.753, 1.528, 22.238], [3.929, 1.19, 19.088], [7.19, 3.181, 13.409], [2.886, 6.168, 15.938], [8.283, 6.842, 19.516], [5.638, 3.279, 21.946], [4.837, 6.4, 19.237], [1.502, 8.53, 22.229], [0.387, 10.279, 21.94], [0.064, 5.029, 23.756], [5.311, 5.029, 23.759], [10.065, 8.449, 16.217], [2.917, 3.1, 19.589], [9.415, 6.778, 23.333], [8.164, 10.272, 21.753], [6.62, 8.643, 13.988], [8.851, 1.322, 18.565], [4.856, 3.517, 19.082], [7.97, 10.287, 19.598], [2.91, 3.28, 21.749], [9.42, 10.276, 23.332], [8.124, 5.03, 23.707], [8.126, 1.53, 23.708], [5.619, 8.295, 18.228], [2.87, 5.034, 23.702], [4.708, 6.898, 16.77], [7.13, 0.472, 13.468], [6.751, 8.528, 22.236], [2.906, 6.788, 21.747], [0.385, 3.28, 21.941], [2.874, 1.531, 23.702], [4.162, 6.78, 23.331], [5.314, 1.528, 23.759], [5.588, 5.094, 17.856], [6.363, 10.259, 18.421], [8.124, 8.528, 23.709], [5.622, 1.746, 18.122], [3.67, 4.762, 17.265], [1.753, 3.037, 17.925], [1.501, 9.801, 15.112], [9.858, 3.905, 19.386], [4.454, 2.07, 16.552], [9.569, 3.556, 16.401], [6.227, 5.222, 15.531], [5.511, 4.249, 13.812], [1.687, 1.558, 20.207], [1.949, 0.25, 12.8], [8.697, 1.84, 16.636], [0.263, 4.508, 17.773], [3.682, 4.411, 14.762], [10.156, 6.767, 13.407], [8.056, 9.378, 12.734], [7.028, 3.374, 17.881], [1.646, 6.397, 14.131], [0.408, 8.29, 18.011], [0.125, 3.828, 14.254], [5.852, 7.191, 15.068], [1.33, 4.837, 16.117]]}, "structure_after_r2SCAN": {"cell_angstrom": [10.5, 10.5, 29.0], "elements": "O Si Si Si O O O Si O O O Si Si O Si O Si Si Si O Si O O Si O O O Si Si O O O O O Si O O Si O O Si O O O O Si O O Si O O O O Si O Si O O O Si Si O O Si O O O O O O O O Hf O O Hf O O O O Hf O O Hf Hf O Hf O O O Hf O Hf O O O O O Hf O Hf O O O Hf O O Hf O O Hf Hf O O Hf O O O O Hf Hf O O O O Hf O Hf O O Hf O O O Hf O O O Hf O Hf O O Hf O O O O O O O Sn O O Sn Sn O Ag Sn O O Sn Ag Sn O", "tags": "111000111110010001101110010110011100010110000011001010110000011100100001212122111212211222111112212121112212111121222211221111222212112222221121111111111111111111111", "positions_angstrom": [[2.965, 5.353, 11.924], [3.243, 3.827, 11.399], [6.366, 7.389, 9.203], [1.159, 3.825, 6.03], [6.919, 7.622, 6.045], [6.469, 1.469, 6.267], [10.361, 3.964, 9.903], [8.076, 3.053, 12.06], [1.864, 1.474, 14.932], [7.992, 9.922, 10.842], [5.438, 8.445, 9.962], [8.874, 3.632, 6.355], [10.361, 4.846, 8.53], [2.434, 7.908, 12.14], [3.841, 4.795, 5.833], [1.033, 4.197, 7.616], [7.846, 0.888, 6.944], [7.32, 0.692, 10.087], [4.692, 9.868, 9.949], [4.77, 3.497, 5.434], [10.2, 9.316, 15.104], [-0.051, 1.218, 10.334], [3.966, 9.921, 11.381], [8.081, 8.376, 6.929], [1.217, 0.791, 8.266], [8.257, 7.151, 12.227], [1.856, 8.238, 7.447], [2.717, 6.564, 12.966], [0.59, 10.452, 9.478], [8.982, 2.022, 6.648], [10.392, 9.069, 8.899], [4.389, 3.125, 12.299], [6.082, 5.713, 12.896], [9.602, 0.251, 15.527], [2.26, 1.358, 7.164], [3.602, 4.779, 7.432], [3.718, 9.927, 8.657], [0.264, 2.726, 10.899], [2.317, 4.683, 5.241], [7.645, 2.089, 10.847], [2.285, 0.005, 14.435], [7.567, 8.204, 8.488], [1.594, 2.268, 6.015], [10.159, 4.002, 5.403], [4.715, 6.122, 5.512], [6.066, 3.047, 6.317], [8.076, 4.596, 11.579], [5.707, 0.602, 9.973], [0.318, 7.854, 7.923], [0.245, 6.421, 8.696], [1.609, 9.711, 10.447], [8.157, 9.908, 6.388], [1.812, 2.994, 11.354], [4.162, 3.597, 8.375], [9.739, 2.817, 12.228], [7.257, 5.959, 11.767], [7.372, 3.883, 5.793], [3.384, 2.216, 7.976], [7.768, 0.681, 8.53], [3.17, 9.232, 7.28], [5.41, 7.195, 6.522], [3.872, 3.944, 9.908], [6.73, 6.288, 10.293], [2.472, 9.478, 11.752], [5.585, 6.609, 8.036], [2.811, 0.039, 6.387], [6.727, 0.843, 16.239], [9.612, 7.793, 6.802], [8.996, 4.578, 7.678], [4.389, 8.449, 6.59], [5.712, 3.369, 7.889], [3.867, 6.792, 14.128], [3.956, 9.829, 23.194], [9.04, 8.332, 19.03], [5.428, 9.83, 21.809], [2.332, 9.862, 19.388], [2.663, 8.086, 23.566], [7.948, 6.328, 21.615], [3.853, -0.338, 14.635], [6.732, 7.97, 19.928], [2.748, 2.838, 16.028], [7.951, 2.829, 21.616], [1.38, 7.947, 19.976], [3.956, 2.829, 23.197], [6.54, 4.582, 22.1], [3.72, 8.385, 18.966], [2.738, 6.432, 19.422], [5.423, 6.33, 21.807], [-0.143, 1.079, 23.617], [-0.144, 8.08, 23.619], [5.823, -0.375, 14.88], [7.027, 4.639, 19.916], [7.911, 2.828, 19.52], [6.699, 1.164, 20.026], [1.856, 4.6, 19.821], [2.702, 9.83, 21.608], [5.104, 8.078, 23.622], [1.079, 9.629, 17.938], [9.208, 2.829, 23.197], [9.646, 8.995, 13.6], [1.289, 4.584, 22.095], [6.064, 8.531, 16.161], [9.822, 5.993, 18.264], [1.845, 6.717, 17.535], [1.293, 1.081, 22.094], [0.172, 6.332, 21.804], [6.887, 6.312, 17.845], [6.543, 1.079, 22.102], [3.675, 0.789, 18.861], [7.178, 2.998, 13.411], [2.747, 5.898, 15.823], [8.084, 6.397, 19.404], [5.428, 2.83, 21.81], [4.656, 6.026, 19.132], [1.292, 8.082, 22.092], [0.177, 9.831, 21.803], [-0.146, 4.581, 23.62], [5.101, 4.581, 23.623], [9.806, 8.089, 16.093], [2.707, 2.664, 19.47], [9.206, 6.33, 23.196], [7.954, 9.823, 21.616], [6.315, 8.363, 13.705], [8.662, 0.913, 18.468], [4.646, 3.11, 18.991], [7.747, 9.866, 19.471], [2.7, 2.832, 21.613], [9.21, 9.827, 23.196], [7.914, 4.582, 23.57], [7.917, 1.082, 23.571], [5.447, 7.893, 18.115], [2.66, 4.586, 23.566], [4.518, 6.686, 16.619], [7.034, 0.222, 13.469], [6.541, 8.08, 22.1], [2.696, 6.339, 21.61], [0.175, 2.832, 21.804], [2.664, 1.082, 23.565], [3.953, 6.331, 23.195], [5.104, 1.079, 23.622], [5.42, 4.702, 17.788], [6.111, 9.863, 18.342], [7.914, 8.079, 23.573], [5.426, 1.364, 18.016], [3.502, 4.497, 17.184], [1.596, 2.697, 17.782], [1.338, 9.354, 15.086], [9.663, 3.537, 19.25], [4.391, 1.86, 16.401], [9.398, 3.218, 16.315], [6.083, 4.937, 15.473], [5.432, 3.962, 13.769], [1.472, 1.123, 20.066], [1.911, -0.03, 12.862], [8.55, 1.497, 16.548], [0.116, 4.15, 17.656], [3.558, 4.147, 14.661], [10.063, 6.533, 13.32], [7.913, 9.147, 12.651], [6.844, 2.989, 17.783], [1.539, 6.222, 14.034], [0.167, 7.887, 17.878], [-0.016, 3.698, 14.198], [5.756, 6.887, 14.923], [1.182, 4.524, 15.982]]}, "run_times": ["melt and quench of 2 cells with the learned potential PET-MAD, 64 runs (165 atoms): 2,189 to 5,012 s each on 4 vCPUs (AMD EPYC, Intel Xeon).", "r²SCAN relaxation, 127 runs (165 atoms): 136 to 1,533 s each on 16 vCPUs (AMD EPYC, Intel Xeon).", "HSE06 single point, 4 runs (165 atoms): 758 to 1,166 s each on 16 vCPUs (Intel Xeon)."]}